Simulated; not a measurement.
{"formula": "CaYAu4", "space_group": "Amm2", "property": "optical response and colour of a metal", "method": {"name": "r²SCAN", "program": "dft", "known_error": "In our tests on 21 metals, its reflectance near 633 nm missed the measured one by 4 percentage points in the median, but by 19 to 28 in copper, TiN and AuAl₂, and in an earlier test by 38 in VN."}, "notes": ["The spectrum is that of independent particles, without local fields or spin–orbit coupling. The free electrons' damping isn't calculated, but taken as 0.1 eV. The transitions between bands are smeared by 0.1 eV, and their lifetimes, which would smooth peaks and dips, are left out.", "A reflectance is a flat surface's at normal incidence, and the colour is that of its mirror reflection in daylight. They and ε are means over polarisations. The film is free-standing and has that mean ε, and the sunlight is AM1.5G. The sphere is far smaller than the wavelength, and a value for a range is a mean over photon energy.", "r²SCAN puts the filled d bands of Au too high, so any transitions from them begin too low, in a true metal by some tenths of an eV.", "The lowest plasmon is taken as the first energy at which ε₁ rises through zero with an ε₂ under 2, or under 5 if that zero is sharp. The strongest peak of energy loss can lie far higher. Over 8 eV ε₁ often grazes zero, so the plasmon can be many eV wide, and another zero could have counted. Its energy hasn't been tested against measurement."], "structure": {"cell": {"a": 4.821, "b": 3.803, "c": 14.036}, "sites": [["Ca", "2a", 0, 0, 0], ["Y", "2b", 0.5, 0, 0.2103], ["Au", "2a", 0, 0, 0.3305], ["Au", "2a", 0, 0, 0.6695], ["Au", "2b", 0.5, 0, 0.5419], ["Au", "2b", 0.5, 0, 0.8759]], "relaxed_in": "r²SCAN", "starting_structure": "a calculated one from the Alexandria database"}, "values": {"unscreened_plasma_energy_of_free_electrons_eV": 4.5, "least_unscreened_plasma_energy_over_polarisations_eV": 4.03, "polarisation_of_plasmon_and_onset": "along b", "lowest_plasmon_eV": 10.69, "interband_onset_eV": null, "reflectance_percent": {"450 nm": 44, "550 nm": 62, "633 nm": 61, "650 nm": 60}, "permittivity_at_633_nm": {"ε1": -4.8, "ε2": 18}, "interband_ε2": {"0.5 eV": 53, "0.75 eV": 30, "1 eV": 21, "1.25 eV": 28, "1.5 eV": 19, "2 eV": 17, "3 eV": 7.8, "5 eV": 6.6}, "plasmonic_quality_−ε1/ε2_at_633_nm": 0.27, "colour_CIELAB": {"L*": 82, "a*": -6, "b*": 14, "C*": 15}, "sunlight_absorbed_by_an_opaque_piece_percent": 40, "daylight_through_a_10_nm_film_percent": 30, "width_of_hyperbolic_range_eV": 0.0, "absorption_of_a_small_sphere_in_water_um2_per_um3": {"400 to 700 nm": 26, "700 to 1350 nm": 5.7}, "mean_interband_ε2_from_800_to_2500_nm": 27}, "ground_state": {"method": "r²SCAN", "program": "dft", "energy_above_hull_meV_per_atom": 109, "magnetic_order": "none"}, "notes_on_the_results": {"notes": ["The free electrons' plasma energy is 4.50 eV (4.6 along a, 4.9 along b and 4.0 along c). The plasmon is given for light polarised along b, where the crystal conducts best. That polarisation's ε₁ first rises through zero at 3.54 eV, but with an ε₂ of 5.8 that is too damped to count as a plasmon. The lowest zero that is sharp, or has little loss, is the plasmon at 10.69 eV.", "Up to 8 eV, the mean ε₂ of the transitions between bands has a local peak of 8.1 at 4.0 eV. For light polarised along b, the ε₂ of the transitions between bands is already over 1 at 0.3 eV, the lowest energy that is looked at, so no onset is given. A clear window, in which it stays under 1 just above the plasmon, is looked for only where the plasmon lies under 5 eV.", "At 633 nm, by axis, ε is −5.7 + 20i along a, −13 + 13i along b and 4.3 + 21i along c. Depending on the polarisation, it reflects 60% along a, 71% along b and 52% along c, a contrast of 19 points.", "The absorption of a small sphere of it in water has no strong, clear peak between 0.5 and 5 eV, but rises to 64 μm² per μm³ by 5 eV. The sphere's plasmon needs ε₁ near −3.5 and a small ε₂.", "From 3.94 eV to 5.60 eV, ε₁ is negative for one polarisation and positive for another, and that is the widest of several such stretches. But to count as hyperbolic it has to be larger in size than ε₂ in both, and no such range is 0.05 eV wide. Within that stretch it comes nearest at 4.16 eV, where ε is 2.0 + 7.2i along a, 0.47 + 6.6i along b and −1.6 + 8.6i along c."]}, "run_times": {"this_property": ["r²SCAN single point with independent-particle optics (6 atoms, 450 k-points, 225-point k-mesh for the optics, 98 bands, k·p interpolation between the k-points): 43 s on 4 vCPUs (AMD EPYC)."]}}